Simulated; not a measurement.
{"formula": "NaPb2RhO6", "space_group": "R3", "property": "orbital make-up of the electronic states", "method": {"name": "r²SCAN, with Löwdin's projections of the states", "program": "our DFT code", "known_error": "In our tests on 61 crystals, our DFT code and VASP agreed within 0.05 eV on a centre and 1 point on a share nine times in ten, but another choice of orbitals often changes a share by 10 to 60% of itself, and typically moves a centre by 0.1 eV, or by 0.3 for an early metal's d and 0.7 for a metal's p."}, "notes": ["Our DFT code projects the states on free atoms' orbitals, made orthogonal by Löwdin's method, and our own script averages over energy, so counts and shares are approximate.", "A shell's centre is the mean energy of the middle 80% of its filled states, over all its element's atoms, and its marks are the means around their 10% and 90% points. Its count includes its share of the bonds, so a formally empty shell has one too.", "What a shell has below the lowest energy that is counted, as in the 2s bands of N, O and F, is left out, so its count can be short.", "Energies are from the Fermi level, and states are counted down to −12 eV, or −17 for Pb 6s. A shell may have gaps between its marks, so its centre is a mean and needn't be a level. Weight in a distant band can pull a mark far out, and the centre too.", "Densities of states are of both spins, and are converged to about 5%, except beside narrow peaks and in dips. Those at the Fermi level are averaged over about 0.1 eV, so beside a steep edge they take in its tail.", "The rest of the states lies in shells that aren't named, such as most elements' outer s, or in no orbital, as between the atoms. Most metals' empty p shells aren't projected on, so their neighbours' counts and shares take in part of that weight.", "These states are calculated without spin–orbit coupling, which would split Pb 6p."], "caution": "Some of these results are doubtful; see the notes after them.", "structure": {"cell": {"a": 5.547, "c": 14.693}, "sites": [["Na", "3a", 0, 0, 0], ["Pb", "3a", 0, 0, 0.214], ["Pb", "3a", 0, 0, 0.7275], ["Rh", "3a", 0, 0, 0.5188], ["O", "9b", 0.0412, 0.3383, 0.1141], ["O", "9b", 0.0594, 0.6699, 0.2704]], "relaxed_in": "r²SCAN", "starting_structure": "a calculated one from the Alexandria database"}, "values": {"filled_shells": {"Pb 6s": {"electrons_per_atom": 1.2, "centre_eV": -7.24, "lower_mark_eV": -8.8, "upper_mark_eV": -1.8}, "Pb 6p": {"electrons_per_atom": 0.9, "centre_eV": -4.3, "lower_mark_eV": -5.9, "upper_mark_eV": -1.6}, "Rh 4d": {"electrons_per_atom": 7.0, "centre_eV": -2.65, "lower_mark_eV": -5.7, "upper_mark_eV": -0.2}, "O 2p": {"electrons_per_atom": 4.9, "centre_eV": -3.35, "lower_mark_eV": -6.0, "upper_mark_eV": -1.4}}, "states_at_the_fermi_level_per_eV_per_atom": 0.23, "mean_states_per_eV_per_atom_in_ranges_from_the_fermi_level": {"−1.5 to 0 eV": 0.4, "−0.3 to 0 eV": 0.83, "0 to 0.3 eV": 0.069, "0 to 1.5 eV": 0.13}, "shares_at_the_fermi_level_percent": {"Rh 4d": 55, "O 2p": 39, "Pb 6p": 2, "Pb 6s": 2, "the rest": 2}, "states_at_the_fermi_level_per_eV_per_atom_of_its_element": {"Pb 6s": 0.017, "Pb 6p": 0.024, "Rh 4d": 1.25, "O 2p": 0.15}}, "ground_state": {"method": "r²SCAN", "program": "our DFT code", "energy_above_hull_meV_per_atom": 55, "magnetic_order": "none"}, "notes_on_the_results": {"notes": ["Averaged over about 0.1 eV, the curve that gives the ranges' means has 0.412 at its own Fermi level, so the figures at the Fermi level depend much on how the states are smeared and sampled.", "Within 1.5 eV of the Fermi level the density of states, per eV and atom and averaged over about 0.1 eV, is highest (0.88) at −0.20 eV. It stays above half of that from −0.47 to −0.03 eV. Unaveraged, it is under 0.002, as in a gap or a very light band, from about −1.66 to −1.11 eV."]}, "run_times": {"this_property": ["Our DFT code, r²SCAN single point with density of states (10 atoms, 8×8×8 k-mesh, 15×15×15 k-mesh for the density of states): 68 s on 16 vCPUs (Intel Xeon)."]}}